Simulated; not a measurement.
{"formula": "NaBiWMoO8", "space_group": "I-4", "property": "refractive index and optical absorption", "method": {"name": "r²SCAN by independent particles, moved to HSE06's gap, without excitons, local fields, phonons or spin–orbit coupling", "program": "dft", "known_error": "In our tests on 54 crystals with direct gaps over 1.2 eV, it missed the refractive index measured below the gap by 3% on average, while Abbe numbers were about a quarter too high, and absorption near the edge was often only half the measured."}, "notes": ["The onsets share the error of HSE06's gap. In our tests on 25 oxides of early transition metals to which it gave 2 to 4 eV, HSE06 missed the measured gap, mostly an edge of absorption, by 0.4 eV on average, and was usually too wide.", "Coordinates of k are in the reciprocal axes of the conventional cell.", "The remaining notes are on the crystal's structure and ground state.", "With spin–orbit coupling a gap in r²SCAN is usually too narrow, so it needn't be nearer the real one than the gap without."], "caution": "Some of these results are doubtful; see the notes after them.", "values": {"refractive_index_at_long_wavelengths": 2.2, "electronic_permittivity": 4.82, "refractive_index_at_589_nm": 2.27, "refractive_index_at_589_nm_by_polarisation": {"across c": 2.31, "along c": 2.19}, "birefringence_at_long_wavelengths": 0.099, "birefringence_at_589_nm": 0.122, "abbe_number": 21, "onset_of_direct_absorption_at_1_per_μm_eV": 4.28, "onset_above_band_gap_eV": 0.54, "onset_of_direct_absorption_at_10_per_μm_eV": 4.28, "direct_absorption_at_589_nm_per_μm": 0, "efficiency_of_an_ideal_solar_cell_0.5_μm_thick_by_direct_absorption_percent": 0.0}, "structure": {"cell": {"a": 5.268, "c": 11.432}, "sites": [["Na", "2a", 0, 0, 0], ["Bi", "2c", 0, 0.5, 0.25], ["W", "2b", 0, 0, 0.5], ["Mo", "2d", 0, 0.5, 0.75], ["O", "8g", 0.148, 0.2399, 0.4128], ["O", "8g", 0.1559, 0.7392, 0.833]], "relaxed_in": "r²SCAN", "starting_structure": "a calculated one from the Open Quantum Materials Database"}, "ground_state": {"method": "r²SCAN", "program": "dft", "energy_above_hull_meV_per_atom": 0, "magnetic_order": "none"}, "notes_on_the_results": {"notes": ["Every transition is moved up by 0.84 eV, which makes the least direct gap 4.28 eV, as in HSE06. The band gap in HSE06 is 3.74 eV, and without phonons nothing is absorbed between the two.", "The transition across r²SCAN's least direct gap, at the zone-boundary point k = (0.5, 0, 0.5), is allowed: its Kane energy 2|p|²/m is 1.50 eV, as a mean over polarisations (2.2 across c and 0.00 along c).", "The polarisations' onsets lie close together: their spread, from where one reaches 1 per μm to where all do, is 0.03 eV.", "Up to 11 eV, the mean ε₂, smoothed by 0.1 eV, has 5 peaks, of which the lowest in energy and the most prominent are 4.0 at 4.4 eV, 6.1 at 5.7 eV, 5.9 at 6.8 eV and 6.7 at 8.9 eV.", "Spin–orbit coupling, which is left out, narrows the least direct gap by 0.40 eV, and may move the onsets by as much.", "The remaining notes are on the crystal's structure and ground state.", "Without spin–orbit coupling, a wide gap in r²SCAN of an oxide of Bi is typically within about 10% of the measured edge of absorption."]}, "run_times": {"this_property": ["HSE06 single point with band energies (12 atoms, 75 k-points, bands at 5 k-points): 21 s on 16 vCPUs (Intel Xeon).", "r²SCAN single point with independent-particle optics (12 atoms, 128 k-points, 96 bands, k·p interpolation between the k-points): 65 s on 4 vCPUs (Intel Xeon).", "r²SCAN single point with independent-particle optics (12 atoms, 128 k-points, 1 k-point for the optics, 30 empty bands): 32 s on 4 vCPUs (Intel Xeon).", "Together these used 12 vCPU-minutes."]}}